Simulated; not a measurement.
{"fragment": "CH3NC(CH3)NCH2", "formula": "C4H8N2", "face": "Ru(10-11)", "about": "Part of a network of reactions for the thermal atomic layer deposition of Ru on itself. The slab was cut from the crystal at rev-vdW-DF2's lattice (a = 2.711, c = 4.276 Å), and is 6.5 Å thick, with its lowest 50% of atoms held. In rev-vdW-DF2 its surface energy is 10% above that of the lowest face that was tried, (0001). In rev-vdW-DF2's tests of this slab with Cl, CO and an adatom, a finer k-mesh than the energies' moved an energy of adsorption by up to 0.02 eV (1.0%), a wider cell (where the site was the same) by 0.008 eV (0.4%), and more held layers by 0.09 eV (4.8%), where the percentages are of those energies' mean size.", "method": "Plane-wave PAW DFT. rev-vdW-DF2 made the structures and vibrations, from starts that learned potentials proposed, and r²SCAN+rVV10, optB88-vdW and RPBE are single points on those structures. optB88-vdW is close kin to rev-vdW-DF2, so their agreement shows little, and RPBE has no dispersion, so it binds large fragments too weakly. A star marks what is adsorbed. Each fragment is alone in its cell on a clean face, where a film that grows is crowded and rough. Energies are electronic, with no zero-point energy unless they say so. The slab is Ru56, with its lowest 28 atoms held, in a cell of 0.93 nm² by 25 Å, with a dipole correction. Its k-mesh is 2×2 shifted for structures and 3×3 for energies, which are extrapolated from a Gaussian smearing of 0.2 eV. Each energy had a search for lower electronic states. rev-vdW-DF2's also tested for a magnet, and the other methods have spin only where it found one. Free molecules and solids were relaxed in rev-vdW-DF2 too, in cells and meshes of their own, and each method has one cutoff for them and the slab. Atoms count as bonded within 1.22 times the sum of their covalent radii plus 0.1 Å, and hollows of different stacking aren't told apart. Wavenumbers are with the slab held still, so by the reduced mass the stretch of a bond to one of its atoms is too low, by up to about half where that atom is much the lighter.", "search": "The learned potential PET-MAD relaxed 112 starts, which were made by docking it at random sites. It then tried 96 changes to the lowest. Another learned potential relaxed 144 more starts. DFT relaxed 5 of the proposed structures.", "known_errors": ["Against 9 binding energies of H, O and small molecules on Ru, Rh and Ir, derived from measurements, the mean absolute error was 0.33 eV (29% of the mean size) in rev-vdW-DF2, 0.49 (43%) in r²SCAN+rVV10, 0.33 (29%) in optB88-vdW and 0.29 (25%) in RPBE. In rev-vdW-DF2, all of them were too strong. RPBE's error is mostly that of NH₃ and two alkanes, which it binds too weakly or not at all. In rev-vdW-DF2, 7 differences between them of over 0.2 eV (0.61 on average) were 25% off, and 100% had the right sign. So rev-vdW-DF2 missed our pass mark (0.2 eV and 25%, with differences under 50% off and 85% right in sign). Trends between faces are barely tested. No measured case had a halogen, a precursor or a large ligand, or was on Mo or a compound.", "A random 75 early fragments were searched again, about three times as hard and from another seed. In rev-vdW-DF2 that found a state over 0.1 eV lower (3% of a mean formation energy) in 6 of them, by at most 0.8 eV. The larger ones among them had had about 50 to 65 starts on PET-MAD, where later ones have 112."], "first_starts_that_became_something_else_on_PET-MAD": {"CH3NC(CH3)NCH* + H*": 5}, "adsorption_energy_eV": {"reaction": "CH3NC(CH3)NCH2(g) → CH3NC(CH3)NCH2*", "rev-vdW-DF2": -3.8, "r²SCAN+rVV10": -4.17, "optB88-vdW": -3.68, "RPBE": -2.09, "range": "2.08 eV, 61% of their mean size (0.49 eV without RPBE)", "signs": "agree"}, "formation_energy_eV": {"reaction": "4 CH4(g) + 2 NH3(g) → CH3NC(CH3)NCH2* + 7 H2(g)", "rev-vdW-DF2": 2.34, "r²SCAN+rVV10": 2.75, "optB88-vdW": 2.35, "RPBE": 4.69, "range": "2.35 eV, 77% of their mean size (0.41 eV without RPBE)", "signs": "agree"}, "desorption": {"about": "Whole, by detailed balance with an ideal gas, assuming that every collision sticks with no barrier, on 15 sites a nm². It may react sooner. The adsorbate's atoms vibrate harmonically on a rigid slab, with imaginary modes and those under 50 cm⁻¹ raised to that, which understates the entropy of what is loosely bound.", "°C": [200, 300, 400], "rev-vdW-DF2_zero_point_change_on_adsorbing_eV": -0.0, "free_energy_of_adsorption_at_10_Pa_eV": {"rev-vdW-DF2": [-2.37, -2.07, -1.77], "r²SCAN+rVV10": [-2.74, -2.44, -2.15], "optB88-vdW": [-2.25, -1.95, -1.66], "RPBE": [-0.66, -0.36, -0.07]}, "log10_rate_constant_per_s": {"rev-vdW-DF2": [-21.3, -14.3, -9.4], "r²SCAN+rVV10": [-25.3, -17.6, -12.2], "optB88-vdW": [-20.0, -13.3, -8.5], "RPBE": [-3.1, 0.7, 3.4], "range": [22.2, 18.3, 15.6], "range_without_RPBE": [5.3, 4.3, 3.7]}}, "in_rev-vdW-DF2": {"bonded": "C to 2 Ru; N to 2 Ru; N to 1 Ru", "bonds_to_the_slab_Å": {"C1–Ru(s)": [2.2, 2.27], "N4–Ru(s)": [2.16, 2.17], "N10–Ru(s)": [2.07]}, "own_bonds_Å": {"C1–H3": 1.15, "C1–N4": 1.45, "N4–C5": 1.38, "C5–C6": 1.5, "C5–N10": 1.31, "N10–C11": 1.46}, "bader_charge_e": -0.61, "bader_charges_e": {"C1": 0.04, "N4": -1.07, "C5": 0.98, "C6": 0.02, "N10": -1.11, "C11": 0.33}, "work_function_eV": {"clean": 5.2, "with_it": 3.71}, "d_band_centre_of_the_bonded_atoms_when_clean_eV": -1.38, "largest_move_of_a_slab_atom_Å": 0.1, "wavenumbers_cm-1": "44 85 102 130 142 206 229 267 280 329 354 370 432 527 535 626 813 938 999 1018 1049 1070 1075 1122 1142 1293 1327 1351 1380 1408 1422 1436 1446 1517 2479 2821 2912 2941 2974 2999 3024 3064", "poses_and_their_eV_above_it_on_the_structures_mesh": [["C to 2 Ru; N to 2 Ru; N to 1 Ru", 0.0], ["C to 1 Ru (×2); N to 2 Ru (×2)", 0.07], ["C to 2 Ru; H to 1 Ru; N to 2 Ru (×2); C to 1 Ru", 0.15], ["C to 1 Ru; N to 2 Ru (×2); C to 2 Ru", 0.21], ["C to 1 Ru; N to 2 Ru; N to 1 Ru", 0.26]], "structure_Å": "C1 0.00 0.00 1.58; H2 -0.34 0.77 2.31; H3 -0.42 -0.98 2.00; N4 1.43 -0.04 1.39; C5 2.34 -0.07 2.43; C6 1.83 -0.10 3.84; H7 1.03 -0.85 3.93; H8 1.40 0.88 4.11; H9 2.62 -0.34 4.55; N10 3.61 -0.05 2.10; C11 4.66 -0.05 3.12; H12 4.67 -1.01 3.67; H13 5.63 0.07 2.62; H14 4.53 0.78 3.83; Ru(s) -0.86 -1.43 0.04; Ru(s) -0.85 1.33 0.05; Ru(s) 1.81 -1.39 -0.26; Ru(s) 1.81 1.29 -0.26; Ru(s) 4.08 -0.05 0.08"}, "run_times": ["a search for a fragment's poses with the learned potential PET-MAD (70 atoms): 662 s on 16 vCPUs (Intel Xeon).", "relaxations with a learned potential, and not DFT (70 atoms): 20 s on one shared H100.", "rev-vdW-DF2 relaxation of a slab, 6 runs (56 to 70 atoms): 27 to 235 s each on 16 vCPUs (AMD EPYC, Intel Xeon).", "rev-vdW-DF2 single point on a slab, with a search for lower electronic states, 4 runs (56 to 70 atoms): 19 to 740 s each on 16 vCPUs (AMD EPYC, Intel Xeon).", "r²SCAN+rVV10 single point on a slab, with a search for lower electronic states, 2 runs (56 to 70 atoms): 107 to 180 s each on 16 vCPUs (AMD EPYC).", "optB88-vdW single point on a slab, with a search for lower electronic states, 2 runs (56 to 70 atoms): 55 to 68 s each on 16 vCPUs (AMD EPYC, Intel Xeon).", "RPBE single point on a slab, with a search for lower electronic states, 2 runs (56 to 70 atoms): 29 to 73 s each on 16 vCPUs (AMD EPYC, Intel Xeon).", "rev-vdW-DF2 force constants of an adsorbate by finite differences in the DFT code, 3 runs (70 atoms): 362 to 773 s each on 16 vCPUs (AMD EPYC, Intel Xeon)."]}